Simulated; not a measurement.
{"formula": "MgCu2", "space_group": "Fd-3m", "property": "the thermal expansion, the Grüneisen parameter, and the volume and bulk modulus when warm", "method": {"name": "quasi-harmonic phonons, starting from the crystal as relaxed in r²SCAN", "program": "The DFT code; the learned potential PET-OMAD; the learned potential PET-MAD; the learned potential PET-OMat", "settings": {"functional": "r2SCAN", "axes": false}, "run_in": "r²SCAN", "by_quantity": ["bulk modulus: r²SCAN, Reuss's bound at 300 K", "Grüneisen parameter, linear thermal expansion: r²SCAN, quasi-harmonic to first order, at 300 K", "heat capacity: r²SCAN, quasi-harmonic to first order, at constant pressure, with the electrons' part, if any, at 300 K", "mean linear thermal expansion: r²SCAN, quasi-harmonic to first order"], "in_general": "Phonons at a few wavevectors are calculated with the crystal pulled and pushed, after relaxing it in the chosen functional. Grüneisen's relation gives the expansion, at the volume of 0 K. Further anharmonicity and magnetic disorder are left out. For 50 simple crystals at 300 K, PBEsol and r²SCAN were typically 5–10% off measurement, and one time in ten a quarter off (Adachi, 2009; Corruccini and Gniewek, 1961; others). The DFT code gives the forces and stresses. Our own scripts take the compliance and the phonons by finite differences, and sum over the modes. Learned potentials, on structures that they relaxed, usually guide the choice of wavevectors and swelling.", "caveats": ["Learned potentials only chose its wavevectors and screened its stability.", "Here the full approximation takes each frequency as a straight line in the strain. In our test on seven cubic crystals, a fifth to a third of its rise over the first-order value came from that simplification.", "This first-order formula was chosen here over the full quasi-harmonic one because it matched measured expansions better, and this crystal may have been among those compared."]}, "values": {"mean_linear_thermal_expansion_at_300_K_by_r²SCAN_in_10⁻⁶/K": 15.7, "mean_linear_thermal_expansion_from_300_to_1000_K_by_r²SCAN_in_10⁻⁶/K": 16.5, "mean_Grüneisen_parameter_at_300_K_by_r²SCAN": 1.71, "thermal_pressure_coefficient_at_300_K_by_r²SCAN_in_MPa/K": 4.75, "Reuss_bulk_modulus_at_300_K_by_r²SCAN_in_GPa": "97.3 (and 103.7 at 0 K without vibrations)", "heat_capacity_at_constant_pressure_at_300_K_by_r²SCAN_in_J/(K·mol_of_atoms)": 24.3, "volume_at_300_K_with_vibrations_by_r²SCAN_in_Å³_per_atom": "14.26 (and 14.03 without them)", "mean_linear_thermal_expansion_at_300_K_in_the_full_quasi-harmonic_approximation_by_r²SCAN_in_10⁻⁶/K": 17.0, "share_of_the_positive_part_of_the_expansion_at_300_K_that_modes_with_a_negative_Grüneisen_parameter_cancel_by_r²SCAN_in_%": 0}, "structure": {"origin_choice": 2, "cell": {"a": 6.957}, "sites": [["Mg", "8a", 0.125, 0.125, 0.125], ["Cu", "16d", 0.5, 0.5, 0.5]], "relaxed_in": "r²SCAN", "starting_structure": "a measured one from the Crystallography Open Database"}, "notes_on_the_results": {"notes": ["Thermal expansion, quasi-harmonic to first order, in the DFT code with r²SCAN. The phonons are frozen waves at 2 special wavevectors, in supercells of up to 12 atoms, with the crystal pulled and pushed by up to 0.8%. The wavevectors were chosen by the learned potentials PET-OMAD and PET-MAD, which give 17.5 and 19.3 × 10⁻⁶/K for the mean coefficient, on structures that the potentials relaxed and DFT didn't. In our tests such a set typically missed a denser one's mean coefficient by 1%, and one time in ten by 4%.", "At 300 K the mean linear coefficient is 15.7 × 10⁻⁶/K. The mean coefficient is 9.7 at 100 K, 14.4 at 200 K, 16.2 at 400 K, 16.4 at 500 K, 16.7 at 700 K and 16.8 at 1000 K, and averages 16.5 from 300 to 1000 K. By 1300 K its mean length has changed by over 1.7%, beyond which this first-order theory isn't trusted. At face value, and if the crystal stays solid, it gives 16.9 at 1300 K. The modes and the stiffness are kept as at 0 K, so a real crystal's coefficient usually rises further when hot.", "At 300 K the coefficient is the mean Grüneisen parameter, 1.71, times the heat capacity, 2.78 J/(K cm³), over three times the bulk modulus, 101.0 GPa by Reuss's bound, all at the volume that zero-point motion gives at 0 K. The first two multiply to the thermal pressure coefficient, by which the pressure rises at fixed volume: 4.75 MPa/K. The full quasi-harmonic approximation, which lets the crystal soften as it swells, gives 17.0 × 10⁻⁶/K, which is no surer. Here the full approximation takes each frequency as a straight line in the strain. In our test on seven cubic crystals, a fifth to a third of its rise over the first-order value came from that simplification.", "The lowest third of the modes, at 112 cm⁻¹ on average and with 95% of their kinetic energy on Cu, have a Grüneisen parameter of 1.27, and add 4.0 × 10⁻⁶/K to the mean coefficient. For the middle third (170 cm⁻¹, 62% on Cu) those are 2.01 and 6.1, and for the highest (242 cm⁻¹, 56% on Mg) 1.91 and 5.5. In our test, a finer set of wavevectors typically moved such a parameter by under 0.1, but by up to 0.4, and a frequency by up to 6%. The electrons add 0.1 × 10⁻⁶/K to the mean coefficient. No mode at these wavevectors has a negative Grüneisen parameter.", "Zero-point motion changes the static crystal's volume by +0.66%, and warming to 300 K by a further +0.95%, which makes 14.26 Å³ per atom. That takes the bulk modulus from the static crystal's 103.7 GPa to 97.3. The heat capacity at 300 K is 23.7 J/(K·mol of atoms) at constant volume, and 24.3 at constant pressure. Of each, 0.3 is the electrons'.", "The calculated modes' frequencies follow, in cm⁻¹ at the volume of 0 K, with each one's Grüneisen parameter under an even pressure in brackets. At L, which stands for 50.0% of the zone: 2 × 75 (1.02), 109 (0.38), 2 × 117 (1.52), 2 × 150 (1.77), 153 (1.97), 2 × 174 (2.23), 183 (1.83), 2 × 198 (2.04), 214 (2.14), 233 (1.79), 2 × 256 (1.72), 281 (2.21). At X, which stands for 50.0% of the zone: 2 × 87 (0.68), 2 × 132 (1.63), 2 × 134 (1.74), 2 × 154 (1.84), 2 × 160 (2.04), 2 × 187 (2.12), 2 × 215 (1.82), 2 × 257 (2.14), 2 × 261 (1.69).", "In DFT the crystal is stable at the wavevectors that were calculated, near the volume that zero-point motion gives it, and hasn't been tested elsewhere. The electrons are smeared by 0.25 eV, which can hide an instability that comes from states near the Fermi level. The crystal is stable throughout the zone in the learned potentials PET-OMAD, PET-MAD and PET-OMat, on structures that the potentials relaxed and DFT didn't. Left out are defects, melting and other changes of phase, and any anharmonicity beyond the modes' shift with strain."], "on_the_method": {"caveats": ["The wavevectors were chosen by the learned potentials PET-OMAD and PET-MAD, which give 17.5 and 19.3 × 10⁻⁶/K for the mean coefficient, on structures that the potentials relaxed and DFT didn't. In our tests such a set typically missed a denser one's mean coefficient by 1%, and one time in ten by 4%.", "For the middle third (170 cm⁻¹, 62% on Cu) those are 2.01 and 6.1, and for the highest (242 cm⁻¹, 56% on Mg) 1.91 and 5.5. In our test, a finer set of wavevectors typically moved such a parameter by under 0.1, but by up to 0.4, and a frequency by up to 6%."]}}, "run_times": {"this_calculation": ["The learned potential PET-OMAD, relaxation, and quasi-harmonic phonons in supercells (6-atom unit cell): 38 s on 4 vCPUs (AMD EPYC).", "The learned potential PET-MAD, relaxation, and quasi-harmonic phonons in supercells (6-atom unit cell): 47 s on 4 vCPUs (AMD EPYC).", "The learned potential PET-OMat, relaxation, and quasi-harmonic phonons in supercells (6-atom unit cell): 35 s on 4 vCPUs (AMD EPYC).", "r²SCAN single point, 10 runs: from 6 s (6 atoms, 1,024 k-points) to 98 s (12 atoms, 150 k-points) on 4 vCPUs (AMD EPYC), summing to 7.1 min.", "r²SCAN single point, 6 runs (12 atoms, 168 k-points): 19 to 34 s each on 16 vCPUs, summing to 2.7 min.", "Together these used 80 vCPU-minutes."]}}